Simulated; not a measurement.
{"formula": "NaVSi2O6", "space_group": "C2/c", "property": "the elastic constants, and the bulk, shear and Young's moduli", "method": {"name": "small strains, starting from the crystal as relaxed in r²SCAN+D4", "program": "our DFT code", "run_in": "r²SCAN+D4", "as_run": ["Our DFT code strained the relaxed crystal, in r²SCAN+D4."], "in_general": "The cell is strained slightly along each independent direction, its atoms are relaxed, and the elastic constants are read from the stresses, in the ground state's own method and magnetic order. The moduli are Hill's means for a dense polycrystal at 0 K. They say how a perfect crystal gives at first, and nothing of when it yields or breaks. Our DFT code, VASP or ABINIT gives the forces and stresses, and our own scripts fit the constants to them. Outside our DFT code they also relax the atoms, and they correct VASP's stress for its cutoff."}, "notes": ["Our DFT code strained the relaxed crystal, in r²SCAN+D4."], "values": {"bulk_modulus_in_GPa": 126, "shear_modulus_in_GPa": 76, "Young's_modulus_in_GPa": 189}, "structure": {"cell": {"a": 9.628, "b": 8.679, "c": 5.28, "beta": 106.53}, "sites": [["Na", "4e", 0, 0.1982, 0.25], ["V", "4e", 0, 0.5925, 0.25], ["Si", "8f", 0.2077, 0.0915, 0.7585], ["O", "8f", 0.1164, 0.418, 0.1478], ["O", "8f", 0.137, 0.2584, 0.6891], ["O", "8f", 0.1468, 0.0111, 0.9867]], "relaxed_in": "r²SCAN+D4", "starting_structure": "a measured one from the Crystallography Open Database"}, "notes_on_the_results": {"notes": ["Elastic constants in GPa (atoms relaxed under strains of about 1%, x along a and y in the plane of a and b): C₁₁ = 234, C₁₂ = 94.1, C₁₃ = 56.3, C₂₂ = 211, C₂₃ = 62.7, C₃₃ = 290, C₄₄ = 69.0, C₅₅ = 51.6, C₆₆ = 101, C₁₅ = 13.1, C₂₅ = 17.4, C₃₅ = 18.0, C₄₆ = −4.2.", "A polycrystal, by Hill's mean: bulk modulus 126 GPa, shear modulus 75.6 GPa, Young's modulus 189 GPa, Poisson's ratio 0.25.", "A scan of these strained cells with the program dftd4 found no sharp step in D4."]}, "run_times": {"this_calculation": ["Our DFT code, r²SCAN+D4 relaxation in a fixed cell for the elastic constants, 9 runs (20 atoms, 90 k-points, spin-polarised): from 35 s (3 steps) to 76 s (5 steps) on 16 vCPUs, summing to 8.6 min.", "dftd4, D4 dispersion coefficients under strain (20 atoms): 2 s on 4 vCPUs (AMD EPYC).", "Together these used 2.3 vCPU-hours."]}}